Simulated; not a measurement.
{"series": "XPS lines: one dangling bond's passivants (at H122, a dangling bond on Si, backed by two Si and one O) in a stack of HfO₂ on Si(001), by the passivant", "what_changes": "the passivant. The atom with the hole differs too, as each member says", "about": "These values are gathered from the members' own records, and the series may have further members that aren't given here. A pair of members is compared in the methods that have both. The methods disagree on it if two put it in opposite orders, each by more than any stated margin, and it's otherwise too close to tell if one is within that margin. Signs are counted likewise. A percentage is null where the mean size is within the margin. Agreement between methods doesn't show that they're right.", "quantities": [{"quantity": "the change that the defect makes in an atom's O 1s binding energy, in eV, with the defect in charge 0", "methods_and_checks": ["XPS binding energies by ΔSCF in VASP 6.6.1, with plane waves to 420 eV and PAW potentials, in the screened hybrid HSE06, the meta-GGA r²SCAN and the GGA PBEsol, each self-consistent. A binding energy is the total energy with one core electron taken from one atom, less the ground state's, with the atoms held. The valence electrons relax about the hole. The hole is spherical and has no spin, and the other core electrons are frozen, so there are no multiplets, spin–orbit splittings, satellites or widths. The structures were relaxed beforehand in our DFT code's HSE06. The runs have the one k-point (¼, ¼, ¼). The electron leaves the cell, and the hole's periodic images are removed by this study's own solution of Komsa and Pasquarello's model, with the layers' calculated optical permittivities. That leaves a lone hole at its nearest interface, with the thick layer on each side going on for ever, and with any layer of under 8.5 Å between them as it is. No layer has free carriers. The defect has the lowest form that a search found near its site, from starts that were built by rule or proposed by learned potentials. It's named as it was built, and its bonds show what it became. Only a few of the added and near atoms have a hole. Most near ones were picked for a bond to an added atom or for the largest change of their potential in our DFT code, so they aren't typical. Each charge has the spin that a search for lower electronic states found in our DFT code, and keeps it with the hole. Of the charges that stayed at the defect, those given are up to three that HSE06 has lowest as the Fermi level crosses the gap of Si, with the one at its top, and the neutral one of a bare O vacancy. None under −4 was tried, and those over +4 only for some impurities and added protons. The defect's own images are removed by that model too, with static permittivities, and its cell is lined up with the clean stack at the far atoms. Each binding energy is calculated as a difference from the same line in a gas, and put on an absolute scale by the measured O 1s at 539.9 eV in H₂O (as given in Huang, J. Chem. Theory Comput., 20, 7990, 2024). A shift uses no measured value. The valence edge of Si is its bulk's, at the layer's middle in the clean stack, in each functional's own bands, and a crystal's includes spin–orbit coupling. Its distance from this cell's last filled level is our DFT code's, with r²SCAN's for PBEsol. A measurement from the Fermi level is higher by that level's height over the edge. Against measurements, this study's HSE06 values (r²SCAN's at metals) were off on average by 0.32 eV (28.4%) in 55 shifts of atoms at interfaces or defects (with the right sign in 50 of the 51 of 0.3 eV or more), 0.33 eV (12.1%) in 16 shifts between layers (with the right sign in 16 of the 16 of 0.3 eV or more) and 0.42 eV (42% of a typical shift of 1 eV) in 38 lines counted from another element's or from a metal's Fermi level. Our marks are 25% with nine right signs in ten for each of the first two groups, and 0.5 eV for the third. By those, the first misses. Without GeO₂'s values, whose miss led us to change Ge's PAW file, the first group was 0.29 eV (26.6%) off, and the first misses. 49 more measured values have no calculated one. A measured peak's assignment to a bonding is itself often inferred, and some were measured on another shell, as Ga's and Ge's 3d. Of the shifts in the first two groups, O's 12 were 0.50 eV (32.1%) off. As a test of the frozen core, HSE06's shifts between gas molecules were set against all-electron ΔSCF in PySCF: O 1s was, on average over 15 shifts, 0.02 eV (1%) off. Each value is one atom's, in one small model, and atoms of one bonding differ by a few tenths of an eV in a glass. The core is frozen but for the hole."], "members": [{"member": "a dangling bond on Si, backed by two Si and one O, with B in place of the Si (built at H122 and Si4), 1.1 Å into the Si from interface 2: O117, bonded to the added B, with bonds to one B and one Si", "HSE06": 0.48, "r²SCAN": 0.46, "PBEsol": 0.46}, {"member": "a dangling bond on Si, backed by two Si and one O, with OH (built at H122), 0.4 Å into the amorphous HfO₂ from interface 2: O123, 4.1 Å from the defect's centre, with bonds to one Hf and one Si", "HSE06": -0.4, "r²SCAN": -0.38, "PBEsol": -0.36}], "agreement": {"margin": 0.1, "all methods": {"on_each_member's_sign": {"agree": 2, "disagree": 0}, "on_each_pair's_order": {"agree": 1, "disagree": 0}}, "r²SCAN against HSE06": {"on_each_member's_sign": {"agree": 2, "disagree": 0}, "on_each_pair's_order": {"agree": 1, "disagree": 0}, "mean_difference": 0.0, "mean_absolute_difference_as_percent_of_the_mean_size": 4.5, "mean_absolute_difference_in_changes_between_members_as_percent_of_their_mean_size": 4.5}, "PBEsol against HSE06": {"on_each_member's_sign": {"agree": 2, "disagree": 0}, "on_each_pair's_order": {"agree": 1, "disagree": 0}, "mean_difference": 0.01, "mean_absolute_difference_as_percent_of_the_mean_size": 6.8, "mean_absolute_difference_in_changes_between_members_as_percent_of_their_mean_size": 6.8}}}, {"quantity": "the change that the defect makes in an atom's Si 2p binding energy, in eV, with the defect in charge 0", "methods_and_checks": ["XPS binding energies by ΔSCF in VASP 6.6.1, with plane waves to 420 eV and PAW potentials, in the screened hybrid HSE06, the meta-GGA r²SCAN and the GGA PBEsol, each self-consistent. A binding energy is the total energy with one core electron taken from one atom, less the ground state's, with the atoms held. The valence electrons relax about the hole. The hole is spherical and has no spin, and the other core electrons are frozen, so there are no multiplets, spin–orbit splittings, satellites or widths. The structures were relaxed beforehand in our DFT code's HSE06. The runs have the one k-point (¼, ¼, ¼). The electron leaves the cell, and the hole's periodic images are removed by this study's own solution of Komsa and Pasquarello's model, with the layers' calculated optical permittivities. That leaves a lone hole at its nearest interface, with the thick layer on each side going on for ever, and with any layer of under 8.5 Å between them as it is. No layer has free carriers. The defect has the lowest form that a search found near its site, from starts that were built by rule or proposed by learned potentials. It's named as it was built, and its bonds show what it became. Only a few of the added and near atoms have a hole. Most near ones were picked for a bond to an added atom or for the largest change of their potential in our DFT code, so they aren't typical. Each charge has the spin that a search for lower electronic states found in our DFT code, and keeps it with the hole. Of the charges that stayed at the defect, those given are up to three that HSE06 has lowest as the Fermi level crosses the gap of Si, with the one at its top, and the neutral one of a bare O vacancy. None under −4 was tried, and those over +4 only for some impurities and added protons. The defect's own images are removed by that model too, with static permittivities, and its cell is lined up with the clean stack at the far atoms. Each binding energy is calculated as a difference from the same line in a gas, and put on an absolute scale by the measured Si 2p at 107.3 eV in SiH₄ (as given in Ozaki, arXiv:1607.05544, 2016). A shift uses no measured value. The valence edge of Si is its bulk's, at the layer's middle in the clean stack, in each functional's own bands, and a crystal's includes spin–orbit coupling. Its distance from this cell's last filled level is our DFT code's, with r²SCAN's for PBEsol. A measurement from the Fermi level is higher by that level's height over the edge. Against measurements, this study's HSE06 values (r²SCAN's at metals) were off on average by 0.32 eV (28.4%) in 55 shifts of atoms at interfaces or defects (with the right sign in 50 of the 51 of 0.3 eV or more), 0.33 eV (12.1%) in 16 shifts between layers (with the right sign in 16 of the 16 of 0.3 eV or more) and 0.42 eV (42% of a typical shift of 1 eV) in 38 lines counted from another element's or from a metal's Fermi level. Our marks are 25% with nine right signs in ten for each of the first two groups, and 0.5 eV for the third. By those, the first misses. Without GeO₂'s values, whose miss led us to change Ge's PAW file, the first group was 0.29 eV (26.6%) off, and the first misses. 49 more measured values have no calculated one. A measured peak's assignment to a bonding is itself often inferred, and some were measured on another shell, as Ga's and Ge's 3d. Of the shifts in the first two groups, Si's 36 were 0.20 eV (10.8%) off. As a test of the frozen core, HSE06's shifts between gas molecules were set against all-electron ΔSCF in PySCF: Si 2p was, on average over 5 shifts, 0.26 eV (12%) too large. Each value is one atom's, in one small model, and atoms of one bonding differ by a few tenths of an eV in a glass. The core is frozen but for the hole."], "members": [{"member": "a dangling bond on Si, backed by two Si and one O, with B in place of the Si (built at H122 and Si4), 1.1 Å into the Si from interface 2: Si11, bonded to the added B, with bonds to three Si and one B", "HSE06": -0.03, "r²SCAN": -0.02, "PBEsol": -0.03}, {"member": "a dangling bond on Si, backed by two Si and one O, with OH (built at H122), 0.4 Å into the amorphous HfO₂ from interface 2: Si4, bonded to the added O, with bonds to two O and two Si", "HSE06": 0.43, "r²SCAN": 0.43, "PBEsol": 0.39}], "agreement": {"margin": 0.1, "all methods": {"on_each_member's_sign": {"agree": 1, "disagree": 0, "too_close_to_tell": 1}, "on_each_pair's_order": {"agree": 1, "disagree": 0}}, "r²SCAN against HSE06": {"on_each_member's_sign": {"agree": 1, "disagree": 0, "too_close_to_tell": 1}, "on_each_pair's_order": {"agree": 1, "disagree": 0}, "mean_difference": 0.005, "mean_absolute_difference_as_percent_of_the_mean_size": 2.2, "mean_absolute_difference_in_changes_between_members_as_percent_of_their_mean_size": 2.2}, "PBEsol against HSE06": {"on_each_member's_sign": {"agree": 1, "disagree": 0, "too_close_to_tell": 1}, "on_each_pair's_order": {"agree": 1, "disagree": 0}, "mean_difference": -0.02, "mean_absolute_difference_as_percent_of_the_mean_size": 8.7, "mean_absolute_difference_in_changes_between_members_as_percent_of_their_mean_size": 8.7}}}]}